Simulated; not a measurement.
{"material": "amorphous Si₄₇Se₅₃", "family": "selector and phase-change alloys", "design": {"base": "Se", "second": "Si", "second_percent": 47, "third": null, "third_percent": 0, "fourth": null, "fourth_percent": 0}, "nominal_atomic_percent": {"Se": 53.0, "Si": 47.0}, "method": "One cell of this glass, which learned potentials quenched from the melt and DFT then relaxed. One cell's values scatter about the glass's. The melts were cooled under a load, which was chosen to bring six trial glasses near their measured densities. So fast a quench leaves more disorder than a real glass has, and the composition may really crystallise or unmix. VASP then calculated the cells in r²SCAN+rVV10 at one k-point, without spin. A cell counts as relaxed if no force is over 0.15 eV/Å. A learned potential proposes how the ions follow a strain or a field, and directions in which it slides are pinned. That can leave one cell's modulus a fifth too high. The moduli are Voigt's averages, an upper bound. Neighbours are counted within 0.4 Å of the sum of their covalent radii but not across four-membered rings, and their means are over the atoms. The mean bond length averages each kind of bond's median. The formation energy is from the elements' crystals and molecules, whose runs had their own cutoff and k-meshes, with no correction. The electrons' responses are plain r²SCAN's. The spectrum is of independent electrons on a finer mesh, with the empty bands raised by HSE06's shift. Tauc's line is fitted where α is 100,000 to 400,000 per cm. The index is at 1550 nm, from that spectrum alone. The index leaves out the defects' absorption, below the Tauc gap or under 0.25 eV in r²SCAN. A nearly gapless cell's index can be a fifth from the others'.", "check_against_measurements": {"summary": "Against measurements on chalcogenide films and glasses, this method's mean error, and its root-mean-square error in a change, were: density 3% low and 4% (32 cases, and 1 with no value); Young's modulus 14% low and 20% (32 cases); index 7% high and 11% (18 cases); dielectric constant κ 4% high and 24% (8 cases, and 2 with no value); Tauc gap 22% low and 29% (27 cases). Over amorphous materials of all sorts, they were 1% high and 2% for 50 bond lengths, and 1% high and 13% for 53 coordination numbers. Between like materials the Tauc gap did no better than predicting no change. There were too few cases to judge dielectric constant κ. No formation energy or thermal conductivity was compared.", "properties": {"density": {"bar": "met", "least_change_taken_as_resolved": "10%"}, "Young's modulus": {"bar": "missed, with an error in a change of 20%, against a bar of 13% and 44% for predicting no change", "least_change_taken_as_resolved": "22%"}, "refractive index": {"bar": "missed, with an error in a change of 11%, against a bar of 3.5% and 22% for predicting no change", "least_change_taken_as_resolved": "13%"}, "mean bond length": {"bar": "missed, with an error in a change of 2.7% among films, against a bar of 2% and 22% for predicting no change", "least_change_taken_as_resolved": "4%"}, "mean coordination number": {"bar": "missed, with an error in a change of 13% (15% among films), against a bar of 10% and 69% for predicting no change", "least_change_taken_as_resolved": "17%"}}, "failed": {"Tauc gap, between like materials": "an error in a change of 29%, against a bar of 9% and 24% for predicting no change"}}, "atoms_in_the_cell": {"Se": 53, "Si": 47}, "density_g_per_cm3": 3.284, "youngs_modulus_gpa": 33.346, "mean_coordination": 2.94, "mean_bond_length_angstrom": 2.316, "formation_energy_ev_per_atom": -0.282, "bulk_modulus_gpa": 22.178, "shear_modulus_gpa": 13.345, "failures": [], "structure_from_the_learned_potential": {"cubic_cell_side_angstrom": 14.01, "positions_angstrom": {"Se": [[13.696, 12.184, 9.385], [2.225, 1.821, 5.159], [8.263, 12.106, 13.026], [13.224, 9.984, 6.324], [10.567, 0.489, 10.068], [11.462, 6.803, 6.554], [10.344, 1.55, 5.414], [4.984, 12.704, 0.788], [7.866, 10.501, 2.094], [11.099, 9.833, 0.484], [11.383, 12.381, 4.022], [5.162, 1.324, 3.7], [10.722, 2.318, 13.18], [8.786, 8.309, 9.447], [4.735, 3.212, 10.311], [8.327, 0.286, 1.792], [0.82, 11.527, 1.265], [13.069, 5.831, 1.119], [4.351, 13.162, 9.615], [1.385, 0.795, 8.682], [10.095, 7.362, 3.024], [4.67, 4.841, 4.745], [11.239, 6.944, 11.987], [2.548, 9.979, 9.258], [7.48, 7.133, 5.687], [12.508, 13.023, 12.911], [10.419, 12.373, 7.611], [8.827, 3.907, 8.084], [7.579, 12.606, 5.006], [6.884, 0.99, 8.142], [12.225, 0.421, 1.734], [3.616, 9.889, 3.394], [12.394, 3.284, 8.365], [2.12, 0.772, 13.402], [0.135, 8.49, 2.496], [7.906, 8.271, 13.243], [0.891, 5.418, 4.556], [2.404, 12.067, 6.216], [10.597, 10.533, 10.851], [7.91, 5.374, 11.155], [0.476, 6.069, 11.594], [4.175, 7.481, 7.277], [6.003, 10.561, 7.434], [1.39, 2.876, 2.182], [7.716, 4.066, 0.887], [5.753, 10.234, 11.143], [4.212, 4.235, 1.37], [13.804, 9.685, 12.034], [6.182, 7.232, 2.316], [13.752, 2.156, 11.178], [9.407, 9.837, 5.755], [3.337, 7.649, 13.942], [1.765, 4.706, 8.287]], "Si": [[12.077, 13.602, 8.585], [6.994, 6.922, 9.679], [8.173, 4.174, 3.182], [5.447, 4.279, 6.841], [8.889, 10.179, 0.08], [12.643, 11.505, 11.241], [4.914, 6.483, 12.714], [0.576, 2.501, 13.343], [1.378, 10.287, 3.124], [11.946, 0.962, 11.812], [5.944, 5.569, 0.716], [3.456, 7.897, 9.448], [3.836, 11.941, 4.412], [2.52, 5.697, 0.834], [12.202, 4.034, 2.236], [0.256, 13.521, 2.26], [4.637, 10.944, 9.272], [11.412, 4.807, 5.346], [12.543, 2.376, 0.608], [5.539, 12.302, 6.005], [9.072, 7.318, 11.503], [11.314, 11.14, 5.919], [8.258, 2.322, 4.732], [10.308, 5.053, 3.297], [3.971, 13.651, 2.659], [10.652, 3.308, 6.87], [7.253, 12.439, 1.037], [13.288, 3.751, 4.333], [13.48, 13.338, 4.427], [0.556, 11.392, 5.086], [9.917, 7.711, 5.234], [5.311, 7.989, 10.902], [13.922, 1.574, 5.319], [1.662, 4.579, 12.954], [7.261, 2.808, 6.819], [3.711, 3.527, 8.242], [6.616, 5.749, 3.965], [2.234, 6.004, 10.129], [6.131, 6.354, 7.568], [7.262, 0.482, 3.78], [3.025, 1.487, 7.279], [13.423, 1.357, 7.619], [3.617, 4.793, 11.582], [0.875, 6.308, 2.45], [4.885, 0.01, 7.533], [2.07, 0.81, 1.676], [11.628, 9.165, 12.372]]}}, "structure_relaxed_by_dft": {"cubic_cell_side_angstrom": 14.067, "positions_angstrom": {"Se": [[13.771, 12.256, 9.458], [2.226, 1.9, 5.189], [8.233, 12.113, 13.102], [13.319, 10.026, 6.353], [10.646, 0.49, 10.089], [11.506, 6.8, 6.56], [10.324, 1.518, 5.441], [4.978, 12.743, 0.829], [7.88, 10.529, 2.136], [11.101, 9.896, 0.512], [11.483, 12.422, 4.027], [5.161, 1.333, 3.698], [10.773, 2.334, 13.226], [8.867, 8.275, 9.497], [4.784, 3.257, 10.377], [8.354, 0.245, 1.813], [0.887, 11.619, 1.273], [13.116, 5.863, 1.09], [4.341, 13.171, 9.634], [1.36, 0.809, 8.678], [10.176, 7.355, 3.018], [4.706, 4.86, 4.774], [11.315, 6.997, 12.061], [2.578, 9.972, 9.308], [7.505, 7.191, 5.716], [12.544, 13.113, 12.958], [10.496, 12.382, 7.639], [8.83, 3.881, 8.092], [7.584, 12.7, 5.056], [6.868, 0.984, 8.166], [12.282, 0.485, 1.756], [3.604, 9.943, 3.476], [12.416, 3.252, 8.347], [2.088, 0.791, 13.497], [0.141, 8.548, 2.458], [7.946, 8.27, 13.323], [0.798, 5.482, 4.553], [2.398, 12.108, 6.247], [10.646, 10.576, 10.913], [7.999, 5.372, 11.245], [0.5, 6.092, 11.633], [4.243, 7.47, 7.347], [6.015, 10.62, 7.411], [1.407, 2.938, 2.223], [7.761, 4.133, 0.906], [5.849, 10.197, 11.093], [4.229, 4.286, 1.378], [13.851, 9.774, 12.149], [6.179, 7.279, 2.348], [13.81, 2.224, 11.229], [9.491, 9.868, 5.722], [3.344, 7.687, 13.988], [1.821, 4.72, 8.35]], "Si": [[12.147, 13.638, 8.603], [7.08, 6.885, 9.734], [8.205, 4.212, 3.202], [5.479, 4.282, 6.864], [8.884, 10.195, 0.116], [12.682, 11.573, 11.301], [4.942, 6.509, 12.789], [0.566, 2.543, 13.383], [1.374, 10.359, 3.135], [12.013, 0.988, 11.84], [5.968, 5.622, 0.739], [3.504, 7.903, 9.506], [3.82, 12.03, 4.428], [2.511, 5.732, 0.842], [12.256, 4.064, 2.218], [0.253, 13.602, 2.26], [4.666, 10.955, 9.267], [11.457, 4.808, 5.379], [12.601, 2.419, 0.58], [5.533, 12.379, 6.015], [9.139, 7.339, 11.587], [11.402, 11.167, 5.929], [8.268, 2.348, 4.727], [10.361, 5.056, 3.319], [3.942, 13.716, 2.679], [10.662, 3.296, 6.864], [7.248, 12.467, 1.069], [13.328, 3.743, 4.314], [13.557, 13.404, 4.42], [0.548, 11.458, 5.105], [9.967, 7.721, 5.23], [5.369, 7.958, 10.931], [13.984, 1.573, 5.304], [1.677, 4.608, 13.017], [7.264, 2.785, 6.817], [3.753, 3.52, 8.284], [6.652, 5.796, 3.997], [2.279, 6.018, 10.193], [6.204, 6.333, 7.612], [7.261, 0.496, 3.782], [3.029, 1.501, 7.307], [13.469, 1.338, 7.593], [3.644, 4.819, 11.652], [0.851, 6.366, 2.44], [4.866, 14.061, 7.563], [2.046, 0.853, 1.721], [11.668, 9.229, 12.458]]}}, "run_times": ["melt and quench on a learned NEP in LAMMPS, and an anneal on PET-MAD-S 1.6, 6 runs (100 atoms): 1,243 to 1,873 s each on 4 vCPUs (AMD EPYC).", "r²SCAN+rVV10 relaxation in VASP, 6 runs (100 atoms): 239 to 1,357 s each on 16 vCPUs (AMD EPYC, Intel Xeon).", "r²SCAN response to a field in VASP, 3 runs (100 atoms): 1,744 to 2,015 s each on 16 vCPUs (AMD EPYC).", "r²SCAN+rVV10 force constants in VASP, 3 runs (100 atoms): 387 to 1,050 s each on 16 vCPUs (AMD EPYC, Intel Xeon).", "r²SCAN+rVV10 elastic constants in VASP, 6 runs (100 atoms): 806 to 1,376 s each on 16 vCPUs (AMD EPYC, Intel Xeon).", "HSE06 levels in VASP, 4 runs (100 atoms): 167 to 260 s each on 16 vCPUs (AMD EPYC, Intel Xeon).", "r²SCAN optical spectrum in VASP, 4 runs (100 atoms): 433 to 663 s each on 16 vCPUs (AMD EPYC).", "r²SCAN response to a field in VASP, with no result: 76 s on 16 vCPUs (AMD EPYC)."]}